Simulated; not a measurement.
{"formula": "Ba5AgSi2", "space_group": "I4/mcm", "property": "plasma frequency and Fermi velocity", "method": {"name": "r²SCAN", "program": "The DFT code and BoltzTraP2 26.3.1", "known_error": "In our tests on 28 metals, its plasma frequencies missed the measured ones by 13% in the median and were mostly too high, most of all in the magnets Fe and FeSn, at 1.7 and 2.6 times the measured."}, "notes": ["BoltzTraP2 interpolated the bands from 625 irreducible k-points. The sums over the Fermi surface are at 300 K, without spin–orbit coupling. The plasma frequency is Drude's, unscreened. All electrons are taken to have one mean free path λ, which isn't calculated. Correlations that make electrons heavier are left out.", "These are the figures of the magnetic order that is given, and can change much with that order."], "caution": "The crystal's structure or ground state is in some doubt; see the notes after the results.", "values": {"plasma_frequency_eV": 1.76, "rms_fermi_velocity_1e5_m_per_s": 2.65, "resistivity_times_mean_free_path_1e-16_ohm_m2": 45.2, "lowest_plasma_frequency_eV": 1.68, "highest_plasma_frequency_eV": 1.9, "resistivity_times_mean_free_path_along_best_axis_1e-16_ohm_m2": 40.7, "resistivity_times_mean_free_path_along_worst_axis_1e-16_ohm_m2": 47.8, "spin_polarisation_of_current_percent": -2}, "structure": {"cell": {"a": 8.562, "c": 17.257}, "sites": [["Ba", "4c", 0, 0, 0], ["Ba", "16l", 0.1765, 0.6765, 0.1361], ["Ag", "4a", 0, 0, 0.25], ["Si", "8h", 0.3985, 0.8985, 0]], "relaxed_in": "r²SCAN", "starting_structure": "a calculated one from the Alexandria database"}, "ground_state": {"method": "r²SCAN", "program": "dft", "energy_above_hull_meV_per_atom": 51, "magnetic_order": "ferromagnetic", "kind_of_order_is_decided_in_this_method": false}, "notes_on_the_results": {"notes": ["The plasma frequency is 1.68 eV in the ab plane and 1.90 along c, with a root mean square of 1.76.", "The resistivity times λ is 47.8 × 10⁻¹⁶ Ω m² in the ab plane and 40.7 along c, with a harmonic mean of 45.2.", "The mean plasma frequency is 1.23 eV for the majority spin and 1.26 eV for the minority spin, which add in squares. In these sums the two spins have 0.26 and 0.41 states per eV and atom, with root-mean-square velocities of 2.97 and 2.42 × 10⁵ m/s. With one relaxation time, the current's spin polarisation is 2%, in favour of the minority spin.", "The remaining notes are on the crystal's structure and ground state.", "The magnetic order is undecided, since the lowest states are too close to rank with confidence. DFT often gives a metal weak moments that the real one lacks, so this one's may not be real."]}, "run_times": {"this_property": ["r²SCAN single point with band energies, 9 runs (16 atoms, 147 k-points, spin-polarised): from 39 s (bands at 20 k-points) to 2.7 min (bands at 625 k-points) on 16 vCPUs (AMD EPYC), summing to 15 min.", "BoltzTraP2, band interpolation and Boltzmann transport, 5 runs (16 atoms): from 4 s (18 bands, 20 irreducible k-points) to 7 s (19 bands, 625 irreducible k-points) on 4 vCPUs (AMD EPYC), summing to 25 s.", "Together these used 4.0 vCPU-hours."]}}